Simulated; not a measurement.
{"formula": "Sn3N4", "space_group": "Fd-3m", "property": "the elastic constants, and the bulk, shear and Young's moduli", "method": {"name": "small strains, starting from the crystal as relaxed in optB86b-vdW", "program": "VASP 6.6.1", "run_in": "optB86b-vdW", "as_run": ["VASP strained the relaxed crystal, in optB86b-vdW."], "in_general": "The cell is strained slightly along each independent direction, its atoms are relaxed, and the elastic constants are read from the stresses, in the ground state's own method and magnetic order. The moduli are Hill's means for a dense polycrystal at 0 K. They say how a perfect crystal gives at first, and nothing of when it yields or breaks. Our DFT code, VASP or ABINIT gives the forces and stresses, and our own scripts fit the constants to them. Outside our DFT code they also relax the atoms, and they correct VASP's stress for its cutoff."}, "notes": ["VASP strained the relaxed crystal, in optB86b-vdW."], "structure": {"origin_choice": 2, "cell": {"a": 9.091}, "sites": [["Sn", "8a", 0.125, 0.125, 0.125], ["Sn", "16d", 0.5, 0.5, 0.5], ["N", "32e", 0.259, 0.259, 0.259]], "relaxed_in": "optB86b-vdW", "starting_structure": "a calculated one from the Materials Project"}, "values": {"bulk_modulus_in_GPa": 167, "shear_modulus_in_GPa": 95, "Young's_modulus_in_GPa": 240}, "notes_on_the_results": {"notes": ["Elastic constants in GPa (atoms relaxed under strains of about 1%): C₁₁ = 250, C₁₂ = 125, C₄₄ = 126.", "A polycrystal, by Hill's mean: bulk modulus 167 GPa, shear modulus 95.3 GPa, Young's modulus 240 GPa, Poisson's ratio 0.26."]}, "run_times": {"this_calculation": ["The learned potential PET-OMat, finite-difference Hessian to precondition DFT's relaxation, 2 runs (14 atoms): 7 s each on 4 vCPUs (Intel Xeon).", "VASP, optB86b-vdW relaxation in a fixed cell for the elastic constants, 2 runs (14 atoms, 9×9×9 k-mesh, 3 steps): 14 to 17 min each on 16 vCPUs (AMD EPYC).", "Together these used 8.2 vCPU-hours."]}}